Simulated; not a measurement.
{"formula": "Y4GeSiS2", "space_group": "I-4m2", "property": "orbital make-up of the electronic states", "method": {"name": "r²SCAN, with Löwdin's projections of the states", "program": "our DFT code", "known_error": "In our tests on 61 crystals, our DFT code and VASP agreed within 0.05 eV on a centre and 1 point on a share nine times in ten, but another choice of orbitals often changes a share by 10 to 60% of itself, and typically moves a centre by 0.1 eV, or by 0.3 for an early metal's d and 0.7 for a metal's p."}, "notes": ["Our DFT code projects the states on free atoms' orbitals, made orthogonal by Löwdin's method, and our own script averages over energy, so counts and shares are approximate.", "A shell's centre is the mean energy of the middle 80% of its filled states, over all its element's atoms, and its marks are the means around their 10% and 90% points. Its count includes its share of the bonds, so a formally empty shell has one too.", "Energies are from the Fermi level, and states are counted down to −17 eV. A shell may have gaps between its marks, so its centre is a mean and needn't be a level. Weight in a distant band can pull a mark far out, and the centre too.", "Densities of states are of both spins, and are converged to about 5%, except beside narrow peaks and in dips. Those at the Fermi level are averaged over about 0.1 eV, so beside a steep edge they take in its tail.", "The rest of the states lies in shells that aren't named, such as most elements' outer s, or in no orbital, as between the atoms. Most metals' empty p shells aren't projected on, so their neighbours' counts and shares take in part of that weight.", "The d shell of Y is wide enough to take in part of the neighbours' states, so its weight in the filled states and at the Fermi level can be too high."], "structure": {"cell": {"a": 5.714, "c": 11.461}, "sites": [["Y", "4e", 0, 0, 0.2506], ["Y", "4f", 0, 0.5, 0.4996], ["Ge", "2a", 0, 0, 0], ["Si", "2c", 0, 0.5, 0.25], ["S", "2b", 0, 0, 0.5], ["S", "2d", 0, 0.5, 0.75]], "relaxed_in": "r²SCAN", "starting_structure": "a calculated one from the Alexandria database"}, "values": {"filled_shells": {"Y 4d": {"electrons_per_atom": 2.0, "centre_eV": null, "lower_mark_eV": null, "upper_mark_eV": -0.6}, "Ge 4s": {"electrons_per_atom": 1.4, "centre_eV": -7.91, "lower_mark_eV": -8.3, "upper_mark_eV": -6.5}, "Ge 4p": {"electrons_per_atom": 3.2, "centre_eV": -1.4, "lower_mark_eV": -2.8, "upper_mark_eV": -0.5}, "Si 3p": {"electrons_per_atom": 3.2, "centre_eV": -1.39, "lower_mark_eV": -2.7, "upper_mark_eV": -0.5}, "S 3p": {"electrons_per_atom": 4.7, "centre_eV": -4.3, "lower_mark_eV": -5.0, "upper_mark_eV": -3.3}}, "states_at_the_fermi_level_per_eV_per_atom": 0.15, "mean_states_per_eV_per_atom_in_ranges_from_the_fermi_level": {"−1.5 to 0 eV": 0.59, "−0.3 to 0 eV": 0.16, "0 to 0.3 eV": 0.13, "0 to 1.5 eV": 0.23}, "shares_at_the_fermi_level_percent": {"Y 4d": 55, "Ge 4p": 18, "Si 3p": 18, "S 3p": 6, "the rest": 4}, "states_at_the_fermi_level_per_eV_per_atom_of_its_element": {"Y 4d": 0.16, "Ge 4s": 0.001, "Ge 4p": 0.21, "Si 3p": 0.21, "S 3p": 0.034}}, "ground_state": {"method": "r²SCAN", "program": "our DFT code", "energy_above_hull_meV_per_atom": 10, "magnetic_order": "none"}, "notes_on_the_results": {"notes": ["Part of Y 4d lies far down, among the s bands, which pull its lower mark down to −8.2 eV, and can pull its centre too, which comes out at −2.70 eV, so neither is given as a value.", "Within 1.5 eV of the Fermi level the density of states, per eV and atom and averaged over about 0.1 eV, is highest (0.85) at −1.15 eV. It stays above half of that from −2.33 to −0.38 eV, which reaches beyond those 1.5 eV. Within 1.5 eV of the Fermi level it is lowest (0.12) at +0.20 eV."]}, "run_times": {"this_property": ["Our DFT code, r²SCAN single point with density of states (8 atoms, 7×7×7 k-mesh, 13×13×13 k-mesh for the density of states): 22 s on 16 vCPUs (AMD EPYC)."]}}